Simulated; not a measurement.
{"formula": "AgAlS2", "space_group": "Pna2_1", "property": "refractive index and optical absorption", "method": {"name": "r²SCAN by independent particles, moved to HSE06's gap, without excitons, local fields, phonons or spin–orbit coupling", "program": "dft", "known_error": "In our tests on 54 crystals with direct gaps over 1.2 eV, it missed the refractive index measured below the gap by 3% on average, while Abbe numbers were about a quarter too high, and absorption near the edge was often only half the measured."}, "notes": ["The onsets share the error of HSE06's gap. In our tests on 80 compounds of Cu or Ag, HSE06 missed the measured gap by 0.35 eV on average, and was usually too narrow.", "The remaining notes are on the crystal's structure and ground state.", "r²SCAN puts Cu's and Ag's filled d levels too high, so such a compound's gap is typically 0.6 to 1.1 eV too narrow, and can close."], "structure": {"cell": {"a": 6.596, "b": 8.007, "c": 6.456}, "sites": [["Ag", "4a", 0.0853, 0.1262, 0], ["Al", "4a", 0.0702, 0.6255, 0.008], ["S", "4a", 0.0564, 0.6054, 0.6584], ["S", "4a", 0.1012, 0.1437, 0.6075]], "relaxed_in": "r²SCAN", "starting_structure": "a guess, made by putting other elements into another crystal's structure, and relaxing or resizing it with learned potentials"}, "values": {"refractive_index_at_long_wavelengths": 2.26, "electronic_permittivity": 5.11, "refractive_index_at_589_nm": 2.35, "refractive_index_at_589_nm_by_polarisation": {"along a": 2.32, "along b": 2.36, "along c": 2.37}, "birefringence_at_long_wavelengths": 0.04, "birefringence_at_589_nm": 0.047, "abbe_number": 19, "onset_of_direct_absorption_at_1_per_μm_eV": 3.44, "onset_above_band_gap_eV": 0.12, "onset_of_direct_absorption_at_10_per_μm_eV": 4.59, "direct_absorption_at_589_nm_per_μm": 0, "efficiency_of_an_ideal_solar_cell_0.5_μm_thick_by_direct_absorption_percent": 1.6}, "measured": ["Measured on AgAlS2 (chalcopyrite, I-42d): refractive index 2.3."], "ground_state": {"method": "r²SCAN", "program": "dft", "energy_above_hull_meV_per_atom": 0, "magnetic_order": "none"}, "notes_on_the_results": {"notes": ["Every transition is moved up by 0.64 eV, which makes the least direct gap 3.32 eV, as in HSE06. That is also its band gap.", "The transition across r²SCAN's least direct gap, at Γ, is allowed: its Kane energy 2|p|²/m is 1.70 eV, as a mean over polarisations (5.1 along a, 0.00 along b and 0.00 along c). Another strong transition lies only 0.11 eV higher, and isn't counted.", "Some polarisation reaches 1 per μm at 3.35 eV, and at 3.48 eV all of them do, a spread of 0.13 eV. By axis, it is first reached at 3.35 eV along a, 3.48 eV along b and 3.46 eV along c.", "Up to 10 eV, the mean ε₂, smoothed, has peaks of 6.8 at 6.0 eV and 8.9 at 8.3 eV."]}, "run_times": {"this_property": ["HSE06 single point with band energies (16 atoms, 36 k-points, bands at 8 k-points): 53 s on 16 vCPUs (AMD EPYC).", "r²SCAN single point with independent-particle optics, 2 runs (16 atoms, 54 k-points): 23 s (1 k-point for the optics, 30 empty bands) and 8.4 min (65 empty bands) on 4 vCPUs (AMD EPYC).", "Together these used 49 vCPU-minutes."]}}